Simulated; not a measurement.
{"formula": "Ce2H2BrCl3", "space_group": "P3m1", "property": "electric field gradients and quadrupole couplings", "method": {"name": "r²SCAN+rVV10", "program": "dft", "known_error": "In our tests on 74 crystals, none a known magnet or with a U, 83 quadrupole couplings lay typically 10% from the measured ones, but small ones can be far off, and in four salts with nearly degenerate d orbitals Fe's Mössbauer splittings were mostly 1.6 to 3 times too large."}, "notes": ["The gradients are for atoms at rest. Vzz is the tensor's principal value of largest size. A coupling is the size of eQVzz/h, for the isotope's tabulated quadrupole moment Q (Stone, IAEA, INDC(NDS)-0833, 2021). A site's number counts its element's sites in the structure's order.", "Spin–orbit coupling is left out, which can move the gradients at and beside Ce. In our tests it moved some heavy elements' by next to nothing, and Bi's in Bi₂Se₃ by over half.", "The gradients are those of the magnetic state, whose order, uneven filling of the orbitals or slight distortion can give a site a gradient or an asymmetry that the structure's symmetry forbids. Where it makes a site's atoms differ, the largest is given. An NQR line leaves out the hyperfine field of that order, which would split it.", "Our tests had no ²H.", "The remaining notes are on the crystal's structure and ground state.", "r²SCAN leaves the 4f electron of trivalent Ce at the Fermi level, which can make an insulator a metal. A partly filled 4f shell has several states in r²SCAN, and a calculation can end in one that is up to 0.1 eV per atom above the lowest.", "Beside the open 4f shell of trivalent Ce, Eu or Yb, the gap in r²SCAN+rVV10 usually opens at the 4f levels, and was 4 to 8 times too narrow in our tests on five oxides.", "r²SCAN+rVV10 can choose the wrong magnetic order, or give one to a crystal that really has none."], "caution": "The crystal's structure or ground state is in some doubt; see the notes after the results.", "values": {"sites": {"Ce1": {"Vzz_1e21_V_per_m2": null}, "Ce2": {"Vzz_1e21_V_per_m2": null}, "H1": {"Vzz_1e21_V_per_m2": -0.43, "asymmetry": 0.0, "isotope": "2H", "quadrupole_coupling_size_MHz": 0.03, "highest_NQR_line_MHz": 0.022}, "H2": {"Vzz_1e21_V_per_m2": -0.43, "asymmetry": 0.01, "isotope": "2H", "quadrupole_coupling_size_MHz": 0.03, "highest_NQR_line_MHz": 0.022}, "Br": {"Vzz_1e21_V_per_m2": 2.52, "asymmetry": 0.11, "isotope": "79Br", "quadrupole_coupling_size_MHz": 18.8, "highest_NQR_line_MHz": 9.43}, "Cl1": {"Vzz_1e21_V_per_m2": -0.197, "asymmetry": 0.54, "Vzz_axis": "towards a neighbouring Ce", "isotope": "35Cl", "quadrupole_coupling_size_MHz": 0.389, "highest_NQR_line_MHz": 0.204}, "Cl2": {"Vzz_1e21_V_per_m2": -0.35, "asymmetry": 0.09, "Vzz_axis": "at 35° to its shortest bond (to Ce)", "isotope": "35Cl", "quadrupole_coupling_size_MHz": 0.684, "highest_NQR_line_MHz": 0.342}, "Cl3": {"Vzz_1e21_V_per_m2": -0.36, "asymmetry": 0.1, "Vzz_axis": "at 35° to its shortest bond (to Ce)", "isotope": "35Cl", "quadrupole_coupling_size_MHz": 0.704, "highest_NQR_line_MHz": 0.353}}}, "structure": {"cell": {"a": 3.984, "c": 13.126}, "sites": [["Ce", "1a", 0, 0, 0], ["Ce", "1a", 0, 0, 0.4873], ["H", "1b", "1/3", "2/3", 0.4872], ["H", "1c", "2/3", "1/3", 0.9984], ["Br", "1b", "1/3", "2/3", 0.85], ["Cl", "1b", "1/3", "2/3", 0.1336], ["Cl", "1c", "2/3", "1/3", 0.3527], ["Cl", "1c", "2/3", "1/3", 0.6217]], "relaxed_in": "r²SCAN+rVV10", "starting_structure": "a calculated one from the Open Quantum Materials Database"}, "ground_state": {"method": "r²SCAN+rVV10", "program": "dft", "energy_above_hull_meV_per_atom": 0, "magnetic_order": "ferromagnetic", "kind_of_order_is_decided_in_this_method": false}, "notes_on_the_results": {"notes": ["In 10²¹ V/m², Vzz comes out as +10.4 (asymmetry 0.11) at Ce1 and +11.9 (asymmetry 0.09) at Ce2. That isn't given as a value, since the f shell may be partly filled, and this calculation can't be relied on for which of its orbitals are filled.", "By Löwdin's projections, Cl1's p orbital along the axis of Vzz holds 1.80 electrons, and the two across it 1.80 each on average; Cl2's p orbital along the axis of Vzz holds 1.80 electrons, and the two across it 1.80 each on average; Cl3's p orbital along the axis of Vzz holds 1.80 electrons, and the two across it 1.80 each on average. These counts move charge from anions to cations, so they compare only between sites with like neighbours, and to about 0.03 electron. In our tests an imbalance of under 0.2 electron followed the gradient poorly.", "The remaining notes are on the crystal's structure and ground state.", "The magnetic order is undecided, since the runs disagree on how the lowest states rank.", "The magnetic order is in doubt, since the runs that ranked the orders may have filled the orbitals differently.", "In its magnetic order, a distortion strains the crystal by up to 0.4% and shifts atoms by up to 0.01 Å, which is averaged out in the structure that is given."]}, "run_times": {"this_property": ["r²SCAN+rVV10 single point with electric field gradients (32 atoms, 75 k-points, spin-polarised): 22 min on 16 vCPUs (Intel Xeon).", "r²SCAN+rVV10 single point (32 atoms, 75 k-points, spin-polarised): 25 min on 16 vCPUs (Intel Xeon).", "Together these used 13 vCPU-hours."]}}